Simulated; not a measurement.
{"subject": "Diffusion of one Rh adatom on Ru(0001), with a full layer of H in fcc hollows", "series": ["Adatoms on Ru(0001), with a full layer of H in fcc hollows, in which the adatom changes"], "substrate": "The cell has Ru₆₄H₁₆ and one adatom, in 10.79 × 10.79 Å at 120°, and is 22.9 Å high. The slab was cut from the bulk crystal, with 4 atomic layers. The lowest 2 are held at the bulk's places. Its lattice constants are r²SCAN+rVV10's. The clean slab was relaxed in each semilocal method, also from one random shake, which found nothing lower by over 0.02 eV.", "method": {"r²SCAN+rVV10": "Plane-wave PAW in the DFT code, with a cutoff of 510 eV (the middle of a smooth one), 3 × 3 k-points centred on Γ, Gaussian smearing of 0.15 eV extrapolated to zero, and a dipole correction. Sites and saddles were run without spin, unless a test of each found a lower magnetic state. Each site and saddle is converged to 0.03 eV/Å on DFT's own forces, and each saddle's DFT curvature along its path is negative or nearly zero, unless a doubt says otherwise. Forces had an SCF tolerance of 1e-6 eV an atom, which is looser than the default. Each energy had the default, and the program's search for lower electronic states.", "rev-vdW-DF2": "Converged in the same way in the same cell, with a cutoff of 510 eV. Its points began at r²SCAN+rVV10's, and it had no search of its own for other sites or paths.", "RPBE": "Converged in the same way in the same cell, with a cutoff of 510 eV. Its points began at r²SCAN+rVV10's, and it had no search of its own for other sites or paths.", "search": "The learned potential PET-MAD-S v1.6.0, corrected to this case's 14 r²SCAN+rVV10 points, proposed the structures. From 6 unlike places it found 2 sites and traced 3 paths between sites. Exchange with the surface's atoms isn't covered. Every energy here is DFT's, but which sites a saddle joins, and the stability of each point in other directions, rest on that corrected potential.", "left_out": "The energies have no zero-point or thermal part, and no spin–orbit coupling. The cell is neutral, and the surface has no defects but those named."}, "known_errors": ["Against 87 measured barriers on flat faces, mostly of metals, r²SCAN+rVV10's median error is 26% (0.08 eV), more often too high than too low, which misses our mark of 20%. Between cases that share an adatom or a substrate and differ by over 0.1 eV, it has the right order in 169 of 186 pairs, with a mean error of 47% of the mean difference. The measurements have errors too, and those of different laboratories sometimes differ severalfold. Only 9 of them aren't on metals (Ge(001), Si(001), TiO2(110), graphene), and there the median error is 31% (0.09 eV), or 26% in PBEsol.", "Against 26 measured adsorption energies of metal atoms, nearly all on metals, r²SCAN+rVV10's median error is 26% (0.53 eV; always guessing the measured median gives 15%), and it binds too strongly in 21. That misses our mark of 10%.", "A harder search from other starts, begun on another potential, was made for 19 random cases of this sort (4 slower ones, on the less symmetric faces above all, had not ended, and may do worse). It changed 1 of 18 barriers by over 0.03 eV (+0.12 eV), and 3 more had a value in only one of the searches. Rearranged structures are only met by chance, and it met one over 0.1 eV below the usual search's lowest in 4 of those cases. In one its lowest site was 0.1 eV (3%) lower.", "Thicker or wider slabs of this sort weren't tried with an adatom."], "meanings": "An adsorption energy is from the clean slab and the free atom, and is negative where the atom binds. A barrier for hopping is the highest saddle on the lowest route that was found from the adatom's lowest site to a copy of it, less that site's energy. A structure counts as rearranged, and not as a site, if an atom of the slab has left its place, or if the adatom lies over 2 Å below where it would touch the slab from above (by covalent radii). Hydrogen isn't counted in that height, and at a site the hydrogens may have turned, and one may have left its atom, by up to 4.2 Å.", "doubts": ["Some of these results are doubtful; see the notes after them."], "energies_eV": {"barrier for hopping, in the easiest direction": {"r²SCAN+rVV10": 0.431, "rev-vdW-DF2": 0.404, "RPBE": 0.413}, "adsorption energy": {"r²SCAN+rVV10": -4.001, "rev-vdW-DF2": -4.414, "RPBE": -3.535}}, "agreement_between_methods": ["The barrier for hopping spans 0.027 eV among these 3 methods, or 6% of their mean size.", "The adsorption energy spans 0.879 eV among these 3 methods, or 22% of their mean size.", "They agree on the sign of each energy that more than one of them gives."], "rates_per_second": {"about": "At 25, 100, 250 and 400 °C, for crossing one copy of that saddle from the site that its barrier counts from, by transition-state theory with no tunnelling or recrossing. The prefactors haven't been checked against measurements, and an error of 0.1 eV in a barrier changes a rate 49-fold at 25 °C and 5.6-fold at 400 °C.", "hopping, in the easiest direction": {"prefactor": "6.2e12, 7.8e12, 1.1e13, 1.4e13 (assumed to be kT/h, so these rates may be tenfold off or more)", "r²SCAN+rVV10": "3.2e5, 1.2e7, 7.7e8, 8.3e9", "rev-vdW-DF2": "9.2e5, 2.7e7, 1.4e9, 1.3e10", "RPBE": "6.5e5, 2.1e7, 1.1e9, 1.1e10", "fastest_over_slowest": "2.9, 2.3, 1.8, 1.6"}}, "routes_in_r²SCAN+rVV10": {"barrier for hopping, in the easiest direction": "Routes of this height span the whole plane. On the corrected potential one of them has 3 moves, of 0.9, 1.1 and 0.9 Å, and advances by (2.7, 0.0) Å."}, "sites_and_saddles_in_r²SCAN+rVV10": {"lowest site": {"nearest_neighbours_A": "3 H at 1.75, 3 Ru at 2.66", "height_over_the_clean_slab's_outermost_atom_A": 1.12, "most_displaced_atom_of_the_slab": "H, by 0.24 Å", "adatom's_Bader_charge_e": 0.05, "adatom's_Hirshfeld_moment_muB": 0.0, "change_in_the_work_function_eV": -0.59, "atoms_around_the_adatom_A": "Rh 0.00 0.00 0.00; H 1.31 0.75 -0.88; H 0.00 -1.51 -0.88; H -1.31 0.76 -0.88; Ru -1.33 -0.77 -2.18; Ru 0.00 1.54 -2.18; Ru 1.33 -0.77 -2.18; H 0.00 3.10 -1.15; H -2.68 -1.55 -1.15; H 2.68 -1.55 -1.15; Ru -2.70 1.56 -2.14; Ru 2.70 1.56 -2.14; Ru 0.00 -3.12 -2.14"}, "saddle of the hop": {"energy_over_the_lowest_site_eV": 0.431, "nearest_neighbours_A": "1 H at 1.54, 1 Ru at 2.46, 2 H at 2.62, 2 Ru at 2.70", "height_over_the_clean_slab's_outermost_atom_A": 1.08, "most_displaced_atom_of_the_slab": "H, by 1.47 Å, with its neighbours 1 Rh at 1.54 Å", "adatom's_Bader_charge_e": 0.01, "adatom's_Hirshfeld_moment_muB": 0.0, "change_in_the_work_function_eV": -0.47, "adatom's_rough_share_of_the_motion_along_the_path": 0.41, "atoms_around_the_adatom_A": "Rh 0.00 0.00 0.00; H 0.00 1.53 -0.17; Ru 0.00 -1.15 -2.17; H 1.34 -1.97 -1.09; H -1.34 -1.97 -1.09; Ru 1.30 1.12 -2.07; Ru -1.30 1.12 -2.07; H 2.69 0.40 -1.08; H -2.69 0.40 -1.07; H 1.39 2.73 -1.11; H -1.39 2.73 -1.11; Ru 2.69 -1.18 -2.10; Ru -2.69 -1.18 -2.10; Ru 0.00 3.51 -2.11"}, "other site 1": {"energy_over_the_lowest_site_eV": 0.148, "nearest_neighbours_A": "1 H at 1.61, 2 H at 2.36, 2 Ru at 2.46, 1 Ru at 2.84", "height_over_the_clean_slab's_outermost_atom_A": 0.97, "most_displaced_atom_of_the_slab": "H, by 1.43 Å, with its neighbours 1 Rh at 1.61 Å", "adatom's_Bader_charge_e": 0.07, "adatom's_Hirshfeld_moment_muB": 0.0, "change_in_the_work_function_eV": -0.35, "atoms_around_the_adatom_A": "Rh 0.00 0.00 0.00; H 0.00 -1.61 0.06; H -1.31 1.74 -0.90; H 1.31 1.74 -0.90; Ru -1.37 0.13 -2.04; Ru 1.37 0.13 -2.04; Ru 0.00 -2.12 -1.90; H -2.71 -0.64 -0.97; H 2.71 -0.64 -0.97; Ru 0.00 2.45 -1.95; H -1.35 -2.99 -0.98; H 1.35 -2.99 -0.98; Ru -2.72 -2.20 -1.99; Ru 2.72 -2.20 -1.99; H 0.00 4.02 -0.97; Ru -2.70 2.50 -2.00; Ru 2.70 2.50 -2.00"}}, "clean_surface": {"work_function_eV": {"r²SCAN+rVV10": 5.06, "rev-vdW-DF2": 5.17, "RPBE": 4.83}, "top_layer's_d_band_centre_from_the_Fermi_level_eV": {"r²SCAN+rVV10": {"Ru": -1.83}}}, "free_atom": {"moment_muB": {"r²SCAN+rVV10": 3.0, "rev-vdW-DF2": 3.0, "RPBE": 3.0}}, "notes_on_the_results": {"doubts": ["At the saddle of the hop one Ru–H bond has gone from 1.87 to 2.34 Å, with that H 1.54 Å from the adatom. So that barrier is of a move that breaks or stretches such a bond, and only the corrected potential says that it's remade afterwards."]}, "run_times": ["r²SCAN+rVV10 relaxation of a clean slab (80 atoms): 441 s on 16 vCPUs (AMD EPYC).", "search for sites and paths on the learned potential PET-MAD-S v1.6.0 (81 atoms): 244 s on 8 vCPUs (AMD EPYC).", "r²SCAN+rVV10 single points that steer the search in the DFT code, 3 runs (81 atoms): 229 to 344 s each on 16 vCPUs (AMD EPYC, Intel Xeon).", "search for sites and paths on the learned potential PET-MAD-S v1.6.0, corrected to the DFT points so far, 3 runs (81 atoms): 122 to 390 s each on 8 vCPUs (AMD EPYC, Intel Xeon).", "r²SCAN+rVV10 points that settle a minimum, and its search for lower states, in the DFT code, 2 runs (81 atoms): 1,080 to 1,393 s each on 16 vCPUs (AMD EPYC 9755, Intel Xeon).", "r²SCAN+rVV10 points that settle a saddle, and its search for lower states, in the DFT code (81 atoms): 1,308 s on 16 vCPUs (Intel Xeon 6975P-C).", "r²SCAN+rVV10 single point of a clean slab, with the search for lower states, in the DFT code (80 atoms): 426 s on 16 vCPUs (AMD EPYC).", "r²SCAN+rVV10 states of a free atom in the DFT code (1 atoms): 51 s on 8 vCPUs (AMD EPYC).", "rev-vdW-DF2 relaxation of a clean slab, 2 runs (80 atoms): 35 to 281 s each on 16 vCPUs (AMD EPYC).", "rev-vdW-DF2 single point of a clean slab, with the search for lower states, in the DFT code (80 atoms): 289 s on 16 vCPUs (AMD EPYC).", "rev-vdW-DF2 states of a free atom in the DFT code (1 atoms): 38 s on 8 vCPUs (AMD EPYC).", "rev-vdW-DF2 points that settle a minimum, and its search for lower states, in the DFT code, 2 runs (81 atoms): 342 to 632 s each on 16 vCPUs (AMD EPYC, Intel Xeon).", "rev-vdW-DF2 points that settle a saddle, and its search for lower states, in the DFT code (81 atoms): 476 s on 16 vCPUs (AMD EPYC).", "RPBE relaxation of a clean slab, 2 runs (80 atoms): 30 to 266 s each on 16 vCPUs (AMD EPYC).", "RPBE single point of a clean slab, with the search for lower states, in the DFT code (80 atoms): 233 s on 16 vCPUs (AMD EPYC).", "RPBE states of a free atom in the DFT code (1 atoms): 24 s on 8 vCPUs (AMD EPYC).", "RPBE points that settle a minimum, and its search for lower states, in the DFT code, 2 runs (81 atoms): 293 to 1,377 s each on 16 vCPUs (AMD EPYC, Intel Xeon).", "RPBE points that settle a saddle, and its search for lower states, in the DFT code (81 atoms): 550 s on 16 vCPUs (Intel Xeon 6975P-C)."]}